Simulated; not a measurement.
{"formula": "Rb2F3", "space_group": "Cmc2_1", "property": "Bader charges", "method": {"name": "r²SCAN, with Bader's analysis of the density", "program": "our DFT code", "known_error": "In our tests on over 100 crystals, our DFT code's and VASP's mean charges of an element differed by 0.01 e in the median, and by about 0.3 e at most, in perchlorates, where our DFT code's match a calculation with all the electrons."}, "notes": ["Sites are numbered by element in the order of the structure's list, and are given only where an element's atoms differ by 0.05 e or more.", "A Bader charge is not an oxidation state: in a salt it's usually smaller, and in an alloy it also counts how the atoms share the space.", "Our own script averages the atoms' charges, and gives any maximum of the density on a bond between two like atoms of a non-metal or metalloid to those atoms.", "The remaining notes are on the crystal's structure and ground state.", "Where the moments lie on non-metals, the gap in r²SCAN can be far narrower than a hybrid functional's.", "r²SCAN can choose the wrong magnetic order, or give one to a crystal that really has none."], "caution": "The crystal's structure or ground state is in some doubt; see the notes after the results.", "values": {"mean_charges_e": {"Rb": 0.9, "F": -0.6}, "charges_of_unlike_sites_e": {"F1": -0.81, "F2": -0.54, "F3": -0.45}, "mean_basin_volumes_Å3": {"Rb": 25.0, "F": 16.3}}, "structure": {"cell": {"a": 7.148, "b": 7.796, "c": 7.125}, "sites": [["Rb", "8b", 0.2449, 0.1339, 0], ["F", "4a", 0, 0.0972, 0.3265], ["F", "4a", 0, 0.3404, 0.7913], ["F", "4a", 0, 0.4128, 0.2052]], "relaxed_in": "r²SCAN", "starting_structure": "a calculated one from the Alexandria database"}, "ground_state": {"method": "r²SCAN", "program": "our DFT code", "energy_above_hull_meV_per_atom": 50, "magnetic_order": "ferromagnetic", "kind_of_order_is_decided_in_this_method": false}, "notes_on_the_results": {"notes": ["The remaining notes are on the crystal's structure and ground state.", "The magnetic order is undecided, since the lowest states are too close to rank with confidence.", "The gap depends on the order: in r²SCAN and on the same k-points, another state, with opposed spins and no net moment, has a gap that is 0.06 eV wider."]}, "run_times": {"this_property": ["Our DFT code, r²SCAN single point with Bader charges (10 atoms, 192 k-points, spin-polarised): 73 s on 4 vCPUs (Intel Xeon)."]}}